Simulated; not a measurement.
{"formula": "Be2C", "space_group": "Fm-3m", "property": "the formation energy and the cohesive energy", "method": {"name": "the RPA on formation and cohesion, starting from the crystal as relaxed in r²SCAN", "program": "VASP 6.6.1", "as_run": ["VASP calculated the energy by the RPA, with exact exchange, on r²SCAN's orbitals, for the structure that r²SCAN relaxed, and moved no atom."], "by_quantity": ["formation energy, cohesive energy: RPA"], "in_general": "Exact exchange plus correlation in the random-phase approximation (RPA), on r²SCAN's orbitals, for the relaxed crystal, its elements and most free atoms, without vibrations. It takes metals and magnets. In our tests it missed 41 measured formation enthalpies by 0.05 eV per atom on average, and r²SCAN by 0.07. Twelve light insulators' cohesive energies were 0.1 to 0.4 eV per atom below the measurements in Goldzak et al. (2022). VASP gives the exchange and correlation energies. In a second check, our DFT code repeats them for the crystal and most elements, but no free atom. Our own scripts combine and extrapolate runs with several cutoffs, k-meshes, boxes and frozen cores.", "caveats": ["The error is judged from the changes with the k-mesh and from tests against a second program. The cohesive energy's error also has an allowance for the free atoms, which is largest, and partly a guess, for an open d shell. Both errors leave out the RPA's own error.", "The RPA's orbitals, r²SCAN's and not PBEsol's, were chosen here partly because they matched measured energies and volumes slightly better, in tests that may have included this crystal."]}, "notes": ["VASP calculated the energy by the RPA, with exact exchange, on r²SCAN's orbitals, for the structure that r²SCAN relaxed, and moved no atom.", "The error is judged from the changes with the k-mesh and from tests against a second program. The cohesive energy's error also has an allowance for the free atoms, which is largest, and partly a guess, for an open d shell. Both errors leave out the RPA's own error. Between two forms of one formula the elements cancel, which usually leaves an error of 0.01 to 0.025 eV per atom. The calculations went as far as 125 k-points for Be₂C."], "structure": {"cell": {"a": 4.321}, "sites": [["Be", "8c", 0.25, 0.25, 0.25], ["C", "4a", 0, 0, 0]], "relaxed_in": "r²SCAN", "starting_structure": "a measured one from the Crystallography Open Database"}, "values": {"formation_energy_by_the_RPA_in_eV_per_atom": -0.37, "cohesive_energy_by_the_RPA_in_eV_per_atom": 4.86}, "notes_on_the_results": {"notes": ["Formation energy by the RPA: −0.37 ± 0.03 eV per atom, from hcp Be (space group P6_3/mmc) and graphite (space group P6_3/mmc), whose energies were found beforehand. Solid Be and C are as r²SCAN+rVV10 relaxed them.", "r²SCAN itself gives a formation energy of −0.289 eV per atom.", "Cohesive energy by the RPA: 4.86 ± 0.05 eV per atom, from free atoms, without zero-point motion. For comparison, it gives 3.19 for hcp Be and 7.10 for graphite, in eV per atom.", "r²SCAN itself gives a cohesive energy of 5.36 eV per atom."], "on_the_method": {"uncertainty_of_the_calculation": {"formation energy": "0.03 eV per atom", "cohesive energy": "0.05 eV per atom"}}}, "run_times": {"this_calculation": ["Choice of k-meshes: 2 s on 4 vCPUs (AMD EPYC).", "VASP, r²SCAN ground state, 4 runs (3 atoms): from 8 s (12×12×12 k-mesh) to 11 s (5×5×5 k-mesh) on 16 vCPUs, summing to 39 s.", "VASP, RPA@r²SCAN total energy with its ground state (3 atoms, 4×4×4 k-mesh, 640 eV cutoff, all bands, 427 eV response cutoff): 71 s on 16 vCPUs (AMD EPYC).", "VASP, RPA@r²SCAN total energy at reduced cutoffs with its ground state, 2 runs (3 atoms, 480 eV cutoff, bands to 220 eV, 150 eV response cutoff): 14 s (4×4×4 k-mesh) and 54 s (5×5×5 k-mesh) on 16 vCPUs.", "Together these used 48 vCPU-minutes."]}}